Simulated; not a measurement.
{"film": "amorphous In–Zn oxide (In:Zn = 1:1)", "defect": "one H in an oxygen vacancy", "series": "Single H atoms in oxygen vacancies in amorphous In–Zn oxide (In:Zn = 1:1), from site to site", "method": "Plane-wave PAW DFT in our DFT code, at the one k-point (¼, ¼, ¼) and at the film's own fixed lattice. r²SCAN found the structures, with the middle of a smooth cutoff at 330 eV in the searches and then at 540 eV. HSE06, DD-PBE0 and HISS are single points at those structures, at 510 eV. DD-PBE0 has 1/ε∞ = 0.248 of exact exchange, by the film's calculated ε∞, and HISS is a double range-separated hybrid. An even number of electrons was relaxed without spin, and then tested for a lower magnetic state in r²SCAN, but in the hybrids only at saddles with a narrow gap. \"HSE06, relaxed\" is no single point, but has each structure converged again in HSE06. At each charge DFT relaxed starting structures about the site, and for a full shell that stayed there a learned potential proposed more. The lowest form at the site was taken, which needn't be the lowest in the cell. Where hops were searched, it then settled, step by step, into any lower minimum that it reaches with its electrons kept, either over less than 0.2 eV or, if that minimum is no hop away, by a way no higher than its lowest hop. Values are for the settled form unless they say otherwise. Only forms with the H on metal were searched, and a hydroxyl beside trapped electrons may lie lower. Further electrons count as the defect's if a metal within 4.2 Å of the H has a good share of them, so their trap may be a new bond beside it. Some starts at −1 moved metals or an O by 1 to 3 Å to make room for one, and how fast such a form arises is unknown. The learned potential followed up only the first round of those starts, and only where that gave a new or lower form. A formation energy has the Fermi level at the conduction edge, counts O from ½O₂ and H from ½H₂ at rest, and has Kumagai and Oba's correction for a charge's images. A level (q/q′) is the Fermi level at which those charges tie. Levels are counted from the same method's conduction edge in the perfect cell, with its atoms at rest, so a negative one is in the gap and a positive one in the band. That edge is at Γ, from a 2×2×2 mesh. Electrons that spread over more than a quarter of the atoms are the band's, and give no value. Atoms' shares and charges, lengths and harmonic wavenumbers are r²SCAN's. A free energy adds the ideal gas and three modes for each atom that comes or goes, and no other change in the film's vibrations or edges. To see whether the glass itself had relaxed, each full shell's form was undone, with any missing O put back in the best of up to 25 holes. A form one hop away wasn't, and may include such a gain. It's the end of one of the lowest few hops, and others may end lower. In, Ga and Zn count as bonded to O within 2.65, 2.35 and 2.5 Å, and to H within 2.45, 2.2 and 2.25. A bond to O is broken or made if it passes that by 0.15 Å on both sides. Coordinates are in Å from the O, the vacant site, the H or the middle of two H.", "film's_making": "The film is modelled by 7 cubic, periodic and stoichiometric cells of 162 atoms, with no surface and no hydrogen of their own. A learned potential cooled each from a melt, at 10 K/ps from 1,900 to 700 K, at no pressure. 5 more of this film's cells were dropped for beginning to crystallise. r²SCAN relaxed the cells to zero pressure, though a cube keeps a shear stress of about 1 GPa, and aged them: it put a vacancy (neutral, and +2) or a proton at each O, or a hydride beside each metal atom, relaxed, undid that and relaxed again, and kept any form that was over 0.04 eV lower with no O–O or metal–metal bond. A wider search can still find lower ones. A sputtered or ALD film isn't made so, and its structure may differ.", "known_errors": "At 34 sites r²SCAN's search was repeated with twice the effort and another seed. Of their 60 forms, 49 kept their energy within 0.05 eV. Seven came out lower, by up to 0.4 eV (about 30% of r²SCAN's gap), and four higher, by up to 0.75. Forms in five compositions were relaxed again in cells eight times as large, in r²SCAN at the lower cutoff and with no new search. Some bare vacancies then gave their electrons to the band, and fell by 0.4 to 1.5 eV (30% of r²SCAN's gap or more), so the small cell can hold forms that a film wouldn't. They were all three neutral ones whose filled level lay within 0.3 eV of the conduction edge, three of 13 from there to 0.7, and seven of nine at +1 within 0.6, but none of 13 deeper forms. With electrons kept at the defect, 39 levels moved by 0.05 eV (root mean square; 4% of that gap), and 81 formation energies by 0.06, but 20 others, in which more than five atoms move over 0.5 Å, by 0.18 (15%). At the same structures, 16 r²SCAN levels differed in VASP by 0.04 eV, and 40 formation energies by 0.07 (root mean squares; 3 and 5% of the gap). From each method's conduction edge, 29 levels lay on average 0.57 eV higher in r²SCAN than in the RPA with G₀W₀'s edge, and 0.40 higher in HSE06 (19 and 14% of G₀W₀'s gap). DD-PBE0's and HISS's differed from the RPA's by 2 and 5% of it (root mean squares), though their gaps are 17% wider. Those tests were made before starts that rearrange the film were added at −1. With about twice the starts, that form's energy then stayed within 0.05 eV at 11 of 16 sites, fell at two, by up to 0.7 eV (about half of r²SCAN's gap), and rose at three, by up to 0.5. In cells eight times as large, 20 forms with two electrons trapped beside one H were relaxed again too. Five of the nine whose filled level lay over r²SCAN's conduction edge or within 0.3 eV of it gave them to the band, but none of 11 deeper ones. With their electrons kept, their levels moved by 0.05 eV (root mean square; 3% of r²SCAN's gap). ", "lab_check": "We found no measured thermodynamic level or formation energy of this defect in an amorphous film, so those and their trends with composition are unchecked. In crystalline ZnO, r²SCAN makes H on an O site a shallow donor, as is observed. Five of hydrogen's harmonic wavenumbers in crystalline ZnO and In₂O₃ were 5.3% from measured ones in r²SCAN (root mean square, with the stretches' anharmonicity taken out), which just misses our bar of 5%. This defect's two were 8% low and 5% high. HSE06's gap of amorphous InGaZnO₄ is 21% under measured ones, and DD-PBE0's and HISS's are 8 to 9% over.", "cell": {"atoms": "In36 Zn36 O90", "side_Å": 12.81, "film's_density_g/cm³": 6.32}, "site": "cell 7, site 151 (InZn3), an O that was chosen at random, apart from its cell's others", "that_O_in_the_perfect_film": {"its_metals_(and_how_many_O_each_has)": "Zn at 1.99 Å (4 O), Zn at 2.00 Å (4 O), In at 2.06 Å (5 O), Zn at 2.10 Å (4 O)", "Bader_charge_e": -1.27, "electron's_potential_energy_over_the_mean_at_O_eV": -0.31, "atoms_within_3.5_Å_xyz": "O 0.00 0.00 0.00; Zn 0.32 1.95 0.26; Zn -1.98 -0.24 -0.05; In 1.24 -0.79 1.44; Zn 0.22 -1.63 -1.31; O -1.97 1.21 -1.37; O 2.85 0.34 0.19; O -0.61 -1.68 2.45; O 0.19 -3.12 -0.03; O 1.45 0.68 2.83; Zn 2.79 -0.08 -1.72; O -2.67 -2.04 -0.02; O 0.53 2.99 -1.55; O -3.04 0.40 1.56; O -0.53 -1.52 -3.04; O -1.23 3.14 0.73; O 2.08 -1.88 -2.08"}, "cell's_gap_eV": {"r²SCAN": 0.79, "HSE06": 1.88, "DD-PBE0": 2.55, "HISS": 2.76, "HSE06, relaxed": 1.96}, "calculated_static_permittivity_in_the_correction": 14.6, "charges": [{"charge": "+1", "starting_structures": "28", "hydrogen_is": "H on metal", "hydrogen": [{"nearest_O_Å": 2.814, "its_metals": "Zn at 1.86 Å (3 O), In at 1.91 Å (4 O), Zn at 1.98 Å (3 O)", "Bader_charge_e": -0.45}], "from_the_chosen_site_Å": 0.52, "film's_change": {"furthest_move": "Zn by 1.69 Å", "move_over_0.5_Å": "2 Zn and 2 O", "bonds_broken": "2 In–O and 2 Zn–O", "bonds_made": "1 In–O and 4 Zn–O"}, "atoms_within_3.5_Å_xyz": "H 0.00 0.00 0.00; Zn 0.29 -1.42 -1.16; In 1.27 -0.20 1.40; Zn -1.97 0.13 0.16; O -0.50 -1.16 2.51; O -1.98 1.94 -0.54; O 0.33 -2.82 0.16; O 2.84 0.86 0.25; O -2.50 -1.65 0.07; O -0.48 -1.13 -2.82; O 2.16 -1.45 -1.93; Zn 2.88 0.36 -1.64; O 1.46 1.31 2.81; O 2.77 -1.62 1.27; In -1.39 -2.90 1.35", "H's_wavenumbers_cm⁻¹": [1224, 866, 721], "formation_energy_eV": {"r²SCAN": 2.56, "HSE06": 2.63, "DD-PBE0": 2.93, "HISS": 3.35, "HSE06, relaxed": 2.65}, "of_which_the_images'_correction_in_r²SCAN_eV": 0.08, "a_lower_form_one_hop_away": {"hop": "from H on metal to a hydroxyl", "barrier_in_r²SCAN_eV": 0.93, "formation_energy_eV": {"r²SCAN": 1.69, "HSE06": 1.58, "DD-PBE0": 1.89, "HISS": 2.34, "HSE06, relaxed": 1.6}, "notes": ["This site's list of hops leaves it out, as its search keeps only one for each place and each highest saddle.", "As an exception, this one was undone too, in r²SCAN at the lower cutoff, which showed no gain of the film's own of over 0.05 eV."]}, "to_add_for_a_free_energy_eV": {"for its O, against 0.2 bar of O₂": {"100 °C": -0.39}, "for its H, against 0.05 bar of H₂": {"100 °C": 0.29}, "note": "Those two gases can't be in equilibrium together. In H₂, water sets a far lower potential for O, which wasn't calculated."}}, {"charge": "0", "starting_structures": "4, of which 4 gave electrons to the conduction band", "no_form": "r²SCAN found none here, and the hybrids weren't tried."}, {"charge": "−1", "starting_structures": "77, of which 61 gave electrons to the conduction band and 4 trapped their charge elsewhere in the film", "hydrogen_is": "H on metal", "hydrogen": [{"nearest_O_Å": 2.51, "its_metals": "Zn at 1.58 Å (2 O), In at 2.15 Å (5 O), In at 2.42 Å (4 O)", "Bader_charge_e": -0.46}], "trapped_electrons": {"of_the_highest_filled_level": "In with 4 O has 17% (and gains 0.61 e), Zn with 3 O has 15% (and gains 0.39 e), Zn with 3 O has 6% (and gains 0.15 e)", "closest_of_those_metals": "In–Zn at 2.63 Å, against 3.05 in the perfect film"}, "from_the_chosen_site_Å": 2.03, "film's_change": {"furthest_move": "Zn by 1.04 Å", "move_over_0.5_Å": "1 Zn", "bonds_broken": "1 In–O and 1 Zn–O", "bonds_made": "1 In–O"}, "atoms_within_3.5_Å_xyz": "H 0.00 0.00 0.00; Zn 0.72 1.33 -0.45; In -1.07 -1.05 1.55; In 1.73 -1.58 -0.63; Zn -1.25 -1.32 -1.68; O -2.44 -0.59 -0.13; O 2.22 -0.48 1.10; Zn -2.12 1.40 0.04; O -1.45 1.05 1.97; O -0.76 2.56 -0.75; O -0.10 -2.77 0.79; O -1.23 0.29 -2.75; Zn 1.65 -0.16 2.84; O 2.30 2.28 -0.60", "H's_wavenumbers_cm⁻¹": [1631, 793, 580], "trapped_electrons'_Kohn–Sham_level_eV": {"r²SCAN": 0.21, "HSE06": -0.33, "DD-PBE0": -0.96, "HISS": -0.81, "HSE06, relaxed": -0.43}, "formation_energy_eV": {"r²SCAN": 4.64, "HSE06": 4.35, "DD-PBE0": 4.06, "HISS": 4.4, "HSE06, relaxed": 4.29}, "of_which_the_images'_correction_in_r²SCAN_eV": 0.09, "to_add_for_a_free_energy_eV": {"for its O, against 0.2 bar of O₂": {"100 °C": -0.39}, "for its H, against 0.05 bar of H₂": {"100 °C": 0.3}, "note": "Those two gases can't be in equilibrium together. In H₂, water sets a far lower potential for O, which wasn't calculated."}}], "level_(+1/−1)_from_the_conduction_edge_eV": {"r²SCAN": 1.04, "HSE06": 0.86, "DD-PBE0": 0.56, "HISS": 0.53, "HSE06, relaxed": 0.82}, "that_level_with_the_lower_forms_one_hop_away_eV": {"r²SCAN": 1.48, "HSE06": 1.38, "DD-PBE0": 1.09, "HISS": 1.03, "HSE06, relaxed": 1.34}, "stable_charge_at_the_conduction_edge,_before_any_hop": {"r²SCAN": "+1", "HSE06": "+1", "DD-PBE0": "+1", "HISS": "+1", "HSE06, relaxed": "+1"}, "those_methods_agree_on_it": true, "formation_energy_of_this_site's_vacancy_with_no_H,_before_any_settling_elsewhere,_by_charge_eV": {"+2": {"r²SCAN": 2.7, "HSE06": 2.95, "DD-PBE0": 3.55, "HISS": 4.12, "HSE06, relaxed": 2.98}, "0": {"r²SCAN": 3.1, "HSE06": 2.92, "DD-PBE0": 2.93, "HISS": 3.39, "HSE06, relaxed": 2.89}}, "energy_of_filling_it_from_H₂,_for_each_H,_with_electrons_at_the_conduction_edge_eV": {"from charge 0 to +1": {"r²SCAN": -0.54, "HSE06": -0.28, "DD-PBE0": 0.0, "HISS": -0.04, "HSE06, relaxed": -0.24}, "from charge +2 to +1": {"r²SCAN": -0.13, "HSE06": -0.32, "DD-PBE0": -0.62, "HISS": -0.77, "HSE06, relaxed": -0.33}}, "notes": ["At charge +1, the film doesn't go back once the defect is undone, but in r²SCAN stays 0.27 eV over where it began.", "At charge −1, in r²SCAN, the highest filled level lies over the conduction edge or within 0.3 eV of it, so in a larger cell the band may take its electrons.", "At charge −1, a start whose charge was trapped further off, and so doesn't count as this defect's, lay 0.6 eV lower in the search."], "note_on_the_runs": "A run of rough relaxations has up to four, with the time of all and the steps of the longest.", "run_times": ["rough r²SCAN relaxations of a search, in our DFT code, 27 runs (162 atoms): 56 to 758 s each on 8 vCPUs (AMD EPYC).", "relaxations with a learned potential, and not DFT, 2 runs (162 atoms): 4 s each on one shared H100.", "rough r²SCAN relaxations of a search, in our DFT code, 42 runs (162 atoms): 86 to 2,591 s each on 4 vCPUs (AMD EPYC, Intel Xeon).", "r²SCAN relaxation and single point, in our DFT code, 4 runs (162 atoms): 238 to 305 s each on 8 vCPUs (AMD EPYC, Intel Xeon).", "single points in HSE06, DD-PBE0, HISS, with the search for lower states, in our DFT code, 2 runs (162 atoms): 59 to 60 s each on one H200.", "HSE06 relaxation and single point, in our DFT code, 2 runs (162 atoms): 21 to 28 s each on one H200.", "r²SCAN force constants by finite differences, in our DFT code, 3 runs (162 atoms): 162 to 472 s each on 8 vCPUs (AMD EPYC, Intel Xeon).", "single points in HSE06, DD-PBE0, HISS, with the search for lower states, in our DFT code, 2 runs (162 atoms): 39 to 42 s each on one H100.", "HSE06 relaxation and single point, in our DFT code, 2 runs (162 atoms): 21 to 22 s each on one H100.", "the molecule O₂ in each method, in our DFT code (2 atoms): 44 s on one H200.", "the molecule H₂ in each method, in our DFT code (2 atoms): 56 s on one H200.", "r²SCAN saddle search and single point, in our DFT code (162 atoms): 287 s on 8 vCPUs (Intel Xeon).", "rough r²SCAN relaxations of a search, in our DFT code (162 atoms): 11 s on one H200.", "r²SCAN relaxation and single point, in our DFT code (162 atoms): 11 s on one H200.", "single points in r²SCAN, HSE06, DD-PBE0, HISS, with the search for lower states, in our DFT code (162 atoms): 129 s on one H200.", "single points in HSE06, with the search for lower states, in our DFT code (162 atoms): 36 s on one H200."]}